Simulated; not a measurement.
{"formula": "Sr6AsP3", "space_group": "P2_1/c", "property": "phonon spectrum", "method": {"name": "harmonic phonons by finite displacements in r²SCAN+rVV10", "program": "Our DFT code for the forces and phonopy 4.13 for the interpolation, with our own scripts for the force constants and sums", "known_error": "In our tests of r²SCAN, 11 of 136 crystals with a measured structure had an imaginary mode, and in 7 crystals whose lowest mode was at 20i to 73i cm⁻¹, VASP's lay within 9 cm⁻¹ of it."}, "notes": ["The force constants are from frozen waves at 8 distinct wavevectors, on a superlattice that is at least 15 Å across.", "The LO–TO splitting is from Born charges and ε∞ found by perturbation theory in our DFT code with r²SCAN.", "The optical frequencies at Γ are without the shift of the longitudinal modes.", "The zone's boundary is listed only where a wave doubles the cell.", "The dispersion's lines are in the reciprocal axes of the conventional cell, and run from Γ up to the wave that doubles the primitive cell. A point with * is interpolated, which is least sure for the lowest branches, and can make a real mode imaginary. At ζ = 0 the longitudinal modes have their shift for that direction.", "A negative frequency is an imaginary one.", "Wavevectors q are in the reciprocal axes of the conventional cell.", "The remaining notes are on the crystal's structure and ground state.", "The gap in r²SCAN+rVV10 is typically 20 to 30% too narrow, by our tests."], "caution": "Some of these results are doubtful; see the notes after them.", "structure": {"cell": {"a": 7.652, "b": 8.015, "c": 13.139, "beta": 123.58}, "sites": [["Sr", "4e", 0.0989, 0.0869, 0.2518], ["Sr", "4e", 0.292, 0.6891, 0.0975], ["Sr", "4e", 0.3856, 0.1765, 0.0541], ["As", "2a", 0, 0, 0], ["P", "2d", 0.5, 0, 0.5], ["P", "4e", 0.2889, 0.0697, 0.7706]], "relaxed_in": "r²SCAN+rVV10", "starting_structure": "a calculated one from the Alexandria database"}, "values": {"has_imaginary_modes": true, "most_imaginary_frequency_cm-1": -35, "most_imaginary_at": "Γ", "highest_frequency_cm-1": 300, "optical_frequencies_at_gamma_cm-1": [-35, -12, 40, 41, 48, 61, 62, 65, 67, 77, 78, 78, 79, 80, 91, 95, 96, 100, 104, 107, 113, 114, 117, 119, 127, 131, 131, 134, 135, 136, 147, 148, 151, 154, 159, 163, 169, 169, 171, 174, 177, 179, 180, 182, 186, 191, 192, 198, 215, 230, 231, 232, 237, 254, 259, 275, 278], "highest_longitudinal_frequency_at_gamma_cm-1": 300, "frequencies_at_zone_boundary_cm-1": {"q = (1/2, 0, 0)": [-33, 22, 30, 38, 40, 45, 47, 56, 59, 64, 65, 68, 70, 80, 82, 83, 83, 85, 89, 99, 101, 104, 105, 107, 110, 115, 116, 118, 121, 124, 128, 135, 139, 141, 147, 149, 154, 155, 164, 165, 165, 169, 171, 177, 179, 179, 186, 188, 198, 207, 210, 212, 229, 235, 238, 244, 264, 274, 276, 280], "q = (0, 1/2, 0)": [-27, -27, 27, 27, 47, 47, 52, 52, 69, 69, 71, 71, 73, 73, 81, 81, 85, 85, 93, 93, 102, 102, 111, 111, 118, 118, 122, 122, 123, 123, 129, 129, 139, 139, 146, 146, 154, 154, 162, 162, 169, 169, 172, 172, 184, 184, 190, 190, 194, 194, 201, 201, 233, 233, 249, 249, 256, 256, 292, 292], "q = (1/2, 0, 1/2)": [-23, -23, 29, 29, 43, 43, 51, 51, 63, 63, 65, 65, 69, 69, 82, 82, 84, 84, 100, 100, 102, 102, 107, 107, 111, 111, 117, 117, 130, 130, 131, 131, 141, 141, 145, 145, 153, 153, 159, 159, 165, 165, 176, 176, 181, 181, 190, 190, 201, 201, 210, 210, 229, 229, 242, 242, 271, 271, 278, 278], "q = (0, 1/2, 1/2)": [-17, -17, 32, 32, 37, 37, 57, 57, 59, 59, 72, 72, 80, 80, 86, 86, 89, 89, 92, 92, 97, 97, 110, 110, 111, 111, 122, 122, 125, 125, 130, 130, 143, 143, 143, 143, 154, 154, 164, 164, 171, 171, 171, 171, 179, 179, 192, 192, 194, 194, 201, 201, 236, 236, 247, 247, 256, 256, 290, 290], "q = (1/2, 1/2, 1/2)": [-12, -12, 6, 6, 56, 56, 60, 60, 65, 65, 71, 71, 75, 75, 80, 80, 83, 83, 86, 86, 89, 89, 91, 91, 107, 107, 113, 113, 125, 125, 138, 138, 148, 148, 148, 148, 161, 161, 167, 167, 170, 170, 174, 174, 178, 178, 194, 194, 195, 195, 199, 199, 232, 232, 253, 253, 258, 258, 280, 280], "q = (1/2, 1/2, 0)": [-5, -5, 38, 38, 47, 47, 56, 56, 63, 63, 66, 66, 69, 69, 77, 77, 83, 83, 90, 90, 94, 94, 98, 98, 102, 102, 124, 124, 128, 128, 134, 134, 141, 141, 149, 149, 155, 155, 164, 164, 170, 170, 176, 176, 181, 181, 189, 189, 196, 196, 202, 202, 242, 242, 245, 245, 259, 259, 280, 280], "q = (0, 0, 1/2)": [22, 22, 31, 31, 36, 36, 44, 44, 52, 52, 62, 62, 76, 76, 83, 83, 88, 88, 97, 97, 102, 102, 113, 113, 114, 114, 117, 117, 131, 131, 133, 133, 142, 142, 148, 148, 162, 162, 164, 164, 172, 172, 177, 177, 179, 179, 191, 191, 193, 193, 222, 222, 230, 230, 236, 236, 259, 259, 278, 278]}, "dispersion_cm-1": {"(ζ, 0, 0)": {"ζ = 0": [-32, -12, 0, 0, 0, 40, 41, 48, 61, 62, 65, 67, 78, 78, 79, 80, 82, 91, 95, 96, 99, 104, 107, 113, 115, 117, 119, 127, 131, 131, 135, 135, 136, 147, 149, 151, 154, 160, 163, 169, 169, 171, 174, 177, 179, 180, 184, 187, 192, 198, 214, 215, 230, 232, 237, 245, 259, 267, 275, 282], "ζ = 1/4*": [-34, 19, 26, 29, 33, 38, 48, 51, 57, 57, 65, 72, 73, 75, 79, 84, 86, 87, 91, 98, 102, 103, 103, 109, 115, 118, 120, 123, 129, 130, 131, 133, 134, 140, 150, 151, 157, 158, 159, 163, 167, 168, 169, 178, 179, 184, 187, 193, 198, 198, 211, 213, 230, 232, 238, 245, 265, 267, 276, 281], "ζ = 1/3*": [-34, 27, 29, 33, 35, 41, 47, 53, 58, 61, 64, 69, 71, 77, 80, 81, 87, 89, 94, 94, 99, 104, 106, 107, 115, 116, 118, 121, 125, 128, 129, 132, 135, 141, 150, 152, 153, 155, 160, 163, 166, 169, 170, 178, 179, 184, 187, 190, 199, 202, 211, 212, 229, 233, 238, 245, 265, 270, 276, 280], "ζ = 1/2": [-33, 22, 30, 38, 40, 45, 47, 56, 59, 64, 65, 68, 70, 80, 82, 83, 83, 85, 89, 99, 101, 104, 105, 107, 110, 115, 116, 118, 121, 124, 128, 135, 139, 141, 147, 149, 154, 155, 164, 165, 165, 169, 171, 177, 179, 179, 186, 188, 198, 207, 210, 212, 229, 235, 238, 244, 264, 274, 276, 280]}, "(0, ζ, 0)": {"ζ = 0": [-35, 0, 0, 0, 9, 40, 41, 55, 61, 62, 65, 68, 77, 78, 79, 79, 80, 91, 95, 96, 100, 104, 107, 113, 114, 117, 119, 127, 131, 131, 134, 135, 136, 147, 147, 151, 154, 159, 163, 169, 169, 171, 174, 177, 180, 182, 186, 188, 191, 194, 203, 215, 230, 231, 232, 254, 257, 259, 278, 300], "ζ = 1/4*": [-28, -13, 22, 25, 33, 41, 47, 54, 56, 64, 67, 71, 74, 76, 77, 82, 82, 86, 93, 100, 102, 105, 108, 113, 114, 119, 120, 123, 127, 128, 130, 133, 140, 143, 143, 149, 155, 159, 163, 165, 168, 169, 170, 176, 181, 183, 188, 190, 192, 194, 202, 208, 232, 232, 239, 254, 255, 258, 283, 297], "ζ = 1/2": [-27, -27, 27, 27, 47, 47, 52, 52, 69, 69, 71, 71, 73, 73, 81, 81, 85, 85, 93, 93, 102, 102, 111, 111, 118, 118, 122, 122, 123, 123, 129, 129, 139, 139, 146, 146, 154, 154, 162, 162, 169, 169, 172, 172, 184, 184, 190, 190, 194, 194, 201, 201, 233, 233, 249, 249, 256, 256, 292, 292]}, "(0, 0, ζ)": {"ζ = 0": [-12, 0, 0, 0, 34, 40, 41, 48, 62, 62, 65, 67, 77, 78, 78, 79, 80, 93, 95, 96, 99, 104, 107, 113, 113, 117, 119, 127, 131, 131, 134, 135, 136, 147, 148, 151, 154, 163, 169, 169, 171, 174, 174, 177, 179, 180, 184, 189, 192, 198, 215, 228, 230, 232, 232, 237, 259, 259, 275, 280], "ζ = 1/4*": [8, 16, 17, 26, 36, 37, 39, 53, 55, 56, 60, 70, 76, 78, 80, 82, 88, 88, 89, 98, 102, 105, 106, 113, 113, 120, 120, 122, 128, 131, 133, 135, 139, 147, 147, 150, 157, 163, 165, 168, 171, 173, 175, 177, 179, 180, 187, 190, 192, 197, 217, 226, 230, 231, 234, 237, 259, 259, 276, 279], "ζ = 1/2": [22, 22, 31, 31, 36, 36, 44, 44, 52, 52, 62, 62, 76, 76, 83, 83, 88, 88, 97, 97, 102, 102, 113, 113, 114, 114, 117, 117, 131, 131, 133, 133, 142, 142, 148, 148, 162, 162, 164, 164, 172, 172, 177, 177, 179, 179, 191, 191, 193, 193, 222, 222, 230, 230, 236, 236, 259, 259, 278, 278]}}, "density_of_states": {"bin_width_cm-1": 20, "percent_of_modes": [1, 5, 7, 10, 10, 10, 9, 9, 12, 9, 3, 4, 5, 3, 2], "percent_imaginary": 2.4}, "mean_frequency_cm-1": null, "zero_point_energy_meV_per_atom": null, "vibrational_entropy_J_per_K_mol_atoms": null, "isochoric_heat_capacity_J_per_K_mol_atoms": null}, "ground_state": {"method": "r²SCAN+rVV10", "program": "our DFT code", "energy_above_hull_meV_per_atom": 64, "magnetic_order": "none"}, "notes_on_the_results": {"notes": ["There are imaginary modes at 7 of the 8 wavevectors that were calculated. The lowest calculated mode is 35i cm⁻¹ at Γ. It has 82% of its kinetic energy on Sr and 16% on P. Sr moves furthest. So the crystal would distort at 0 K, unless zero-point motion prevents it. Heat can make such a structure stable, which harmonic phonons can't show.", "The sums over the modes don't count as values, since they need every mode to be real. With every imaginary mode, which is 2.4% of all, taken as a real one of the same size, the sums over the zone give a mean frequency of 135 cm⁻¹, a zero-point energy of 25.1 meV per atom, and at 298 K an entropy of 40.6 and a heat capacity of 23.9 J/(K·mol of atoms)."]}, "run_times": {"this_property": ["Our DFT code, r²SCAN+rVV10 single point, 147 runs: from 8 s (20 atoms, 32 k-points) to 90 s (40 atoms, 16 k-points) on 16 vCPUs, summing to 92 min.", "Our DFT code, r²SCAN DFPT permittivity and Born charges with their ground state (20 atoms, 36 k-points, further k-points of its own for the field's response): 4.0 min on 16 vCPUs (Intel Xeon).", "phonopy, phonon spectrum and thermal properties from given force constants (20 atoms): 4 s on 4 vCPUs (AMD EPYC).", "phonopy, phonon density of states from given force constants (20 atoms): 2 s on 4 vCPUs (AMD EPYC).", "phonopy, phonon dispersion from given force constants (20 atoms): 2 s on 4 vCPUs (AMD EPYC).", "Together these used 26 vCPU-hours."]}}